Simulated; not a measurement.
{"formula": "La2SiO4Se", "space_group": "Pbcm", "property": "point defect", "of": {"defect": "Zr on La's site", "site": ["La", "4d", 0.3754, 0.5381, 0.25]}, "method": {"name": "HSE06 supercell at one k-point, with the atoms held where r²SCAN left them after a search in PBEsol, and corrected for its size", "program": "VASP 6.6.1, with our DFT code for the band gap and the permittivities, and pydefect 0.10.1 for the correction"}, "notes": ["VASP then ran HSE06 on five of the defect's structures and on the perfect cell, with the atoms held. Those are the states that were stable in r²SCAN or might become so, with any other spin that lay lowest in PBEsol but that neither of the two could hold, and the hybrid hasn't tested any other charge. The valence-band top is the perfect cell's highest level, moved by r²SCAN's step from its k-point to the true top, and the gap of 3.8 eV is HSE06's by our DFT code.", "Each charge's spin was chosen at a k-point that splits degenerate levels, and in PBEsol unless another came close there, so a higher one may be the true one. Only the nearest neighbours are listed, so longer bonds may be left out.", "The remaining notes are on the crystal's structure and ground state.", "The gap in r²SCAN is typically 20 to 30% too narrow, by our tests."], "caution": "Some of these results are doubtful; see the notes after them.", "values": {"host_band_gap_eV": 3.75, "stable_charges": [1, 0, -1, -2, -3], "transition_levels": [{"charges": "+1/0", "above_valence_band_eV": 1.97, "below_conduction_band_eV": 1.78}, {"charges": "0/-1", "above_valence_band_eV": 2.83, "below_conduction_band_eV": 0.92}, {"charges": "-1/-2", "above_valence_band_eV": 3.25, "below_conduction_band_eV": 0.51}, {"charges": "-2/-3", "above_valence_band_eV": 3.51, "below_conduction_band_eV": 0.24}]}, "structure": {"cell": {"a": 6.303, "b": 7.346, "c": 11.221}, "sites": [["La", "4c", 0.1067, 0.25, 0], ["La", "4d", 0.3754, 0.5381, 0.25], ["Si", "4c", 0.6114, 0.25, 0], ["O", "8e", 0.2341, 0.5789, 0.0325], ["O", "8e", 0.4529, 0.2313, 0.6154], ["Se", "4d", 0.0803, 0.8989, 0.25]], "relaxed_in": "r²SCAN", "starting_structure": "a calculated one from the Materials Project"}, "ground_state": {"method": "r²SCAN", "program": "our DFT code", "energy_above_hull_meV_per_atom": 0, "magnetic_order": "none"}, "notes_on_the_results": {"notes": ["Charges from +1 to −3 were calculated, in a supercell of 64 atoms whose images lie 9.7 Å apart. There, at one mean-value k-point, away from Γ, VASP relaxed 23 defect structures with PBEsol, and then, with r²SCAN, the best at each charge that the defect held. A relaxation stops, often at its first step in the second functional, once it is predicted to gain under 4 meV more in the first or 8 meV in the second, and that gain is counted. One that runs out of steps may have up to 50 meV left. The size correction (after Kumagai and Oba) uses a static permittivity of 16 to 32 by axis. Of two sites it is on the one that is lowest at a charge of +1, by 0.17 eV in PBEsol. Its other charges were started only there, and on another site its levels may differ.", "As the Fermi level rises through the gap, the defect's charge goes from +1 to 0, then −1, then −2, then −3. (+1/0) lies 1.97 eV above the valence-band top and 1.78 eV below the conduction-band bottom. (0/−1) lies 2.83 eV above the valence-band top and 0.92 eV below the conduction-band bottom. (−1/−2) lies 3.25 eV above the valence-band top and 0.51 eV below the conduction-band bottom. (−2/−3) lies 3.51 eV above the valence-band top and 0.24 eV below the conduction-band bottom.", "Counting from the valence-band top, the study from r²SCAN's energies, in the same gap, has (+1/0) at 2.01 eV; (0/−1) at 2.67 eV; (−1/−2) at 3.13 eV; (−2/−3) at 3.39 eV.", "At a charge of +1, it has 6 O at 2.31 to 2.48 Å and 2 Se at 2.68 to 2.95 Å, where La had 6 O at 2.51 to 2.61 Å and 2 Se at 3.05 to 3.24 Å. At a charge of 0, with one unpaired electron and 94% of the atoms' spin on one Zr, it has 6 O at 2.37 to 2.61 Å and 2 Se at 2.77 to 2.84 Å, where La had 6 O at 2.51 to 2.61 Å and 2 Se at 3.05 to 3.24 Å, and lies 0.4 Å off the site. At a charge of −1, with two unpaired electrons and 81% of the atoms' spin on one Zr, it has 6 O at 2.40 to 2.93 Å and 2 Se at 2.72 to 3.00 Å, where La had 6 O at 2.51 to 2.61 Å and 2 Se at 3.05 to 3.24 Å, and lies 0.5 Å off the site. At a charge of −2, with one unpaired electron and 74% of the atoms' spin on one Zr, it has 6 O at 2.40 to 2.97 Å and 2 Se at 2.75 to 3.03 Å, where La had 6 O at 2.51 to 2.61 Å and 2 Se at 3.05 to 3.24 Å, and lies 0.5 Å off the site. At a charge of −3, it has 6 O at 2.35 to 3.07 Å and 2 Se at 2.75 to 3.10 Å, where La had 6 O at 2.51 to 2.61 Å and 2 Se at 3.05 to 3.24 Å, and lies 0.6 Å off the site.", "Where Zr has a partly filled d or f shell, its levels are less sure, since its structures and spins come from semilocal functionals, and a hybrid too can misplace such a shell. Much of the conduction-band bottom lies on La, whose 4f levels r²SCAN misplaces, so the defect's levels are less sure than usual. That near the conduction-band bottom, and at so high a charge, (−2/−3) may not lie in the gap at all, given the error of the correction for the cell's size.", "In r²SCAN another spin lay about as low at a charge of −3. The hybrid may not have been run with that spin, so such a charge may be more stable than it seems here.", "HSE06 often makes so wide a gap too narrow, by a few tenths of an eV or, in the widest, by over 2 eV, so levels may lie further from one edge or both than is given, and one just inside the true gap may be missed."], "on_the_method": {"known_error": "Twenty donors' levels were 0.13 eV from measured ones on average, but the eight deeper than 0.1 eV were 0.3 off and the worst 1.2."}}, "run_times": {"this_property": ["Our DFT code, r²SCAN single point (32 atoms, 16 k-points): 63 s on 4 vCPUs (AMD EPYC 7R43).", "Our DFT code, HSE06 single point (32 atoms, 16 k-points): 3.7 min on 16 vCPUs (Intel Xeon).", "Our DFT code, r²SCAN single point with band energies (32 atoms, 54 k-points, bands at 4 k-points): 17 s on 16 vCPUs (Intel Xeon).", "Our DFT code, r²SCAN DFPT Γ-point phonons, permittivity and Born charges with their ground state (32 atoms, 36 k-points, further k-points of its own for the field's response): 3.6 min on 16 vCPUs (AMD EPYC).", "pydefect, finite-size charge corrections, 29 runs: 2 to 4 s each on 4 vCPUs, summing to 69 s.", "Its runs, timed or not, include those on the perfect crystal, and the semilocal search for the defect's structures."]}}